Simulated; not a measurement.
{"material": "amorphous Hf₅₃Y₄₇ oxynitride with 22% N", "nominal_atomic_percent": {"Hf": 20.46, "N": 13.51, "O": 47.89, "Y": 18.15}, "how_its_cells_were_made": "The learned potential PET-MAD-S 1.6 cooled 6 melts of about 101 atoms (starting temperature 4400 to 4500 K) at 98 to 300 K/ps, with its pressure corrected to DFT's, to 45% of their starting temperature, and then to 300 K in a few ps. VASP, in r²SCAN+rVV10 without spin, then relaxed each glass's atoms and volume at 0 K. Springs kept the hot anions from pairing. So fast a quench leaves more disorder than a real glass has, and the composition may really crystallise or unmix.", "cell": "Number 2 of 6. One cell's values scatter about the glass's.", "atoms_in_the_cell": {"Hf": 20, "N": 13, "O": 49, "Y": 19}, "structure": {"method": "A learned potential's quench, last relaxed in r²SCAN+rVV10 by our DFT code.", "cubic_cell_side_angstrom": 11.225, "positions_angstrom": {"Hf": [[4.95, 9.12, 5.73], [10.41, 1.36, 5.07], [8.25, 9.29, 4.87], [10.74, 1.99, 8.5], [10.28, 10.01, 7.47], [4.7, 3.36, 6.47], [3.49, 5.2, 9.62], [10.75, 9.86, 1.98], [9.15, 7.58, 10.48], [8.55, 1.11, 2.75], [6.63, 2.16, 10.02], [8.29, 3.63, 7.81], [1.17, 7.31, 10.57], [2.76, 5.17, 1.4], [7.44, 0.8, 6.66], [10.67, 4.61, 10.47], [6.48, 5.58, 10.77], [5.27, 0.89, 3.9], [5.34, 3.76, 2.09], [4.39, 8.03, 10.91]], "N": [[9.33, 1.97, 6.84], [4.96, 6.64, 9.5], [6.81, 0.58, 8.62], [11.18, 10.81, 5.89], [6.72, 2.78, 6.69], [4.31, 4.61, 0.26], [11.01, 8.55, 0.23], [4.02, 5.16, 2.98], [5.99, 10.92, 5.4], [8.15, 7.44, 8.67], [8.56, 5.75, 11.2], [5.96, 7.36, 0.84], [10.56, 0.03, 9.05]], "O": [[6.72, 4.36, 9.04], [8.52, 0.19, 4.66], [2.51, 8.63, 9.91], [2.76, 7.17, 0.77], [8.76, 10.61, 1.69], [0.98, 2.12, 4.9], [3.62, 4.05, 8.08], [4.25, 2.11, 2.09], [6.72, 3.71, 0.5], [8.28, 10.11, 7.02], [1.79, 3.51, 2.03], [9.17, 2.09, 1.12], [6.85, 0.83, 0.25], [1.13, 9.2, 3.01], [7.24, 8.69, 3.21], [4.23, 7.3, 6.63], [1.17, 2.33, 7.56], [4.96, 2.87, 4.46], [1.3, 6.59, 5.8], [5.52, 5.15, 5.72], [4.3, 8.15, 3.92], [9.86, 9.02, 3.61], [10.7, 6.54, 9.64], [6.79, 2.08, 3.0], [2.87, 4.15, 5.59], [5.25, 10.71, 2.38], [10.63, 0.7, 3.04], [4.66, 1.81, 9.99], [0.14, 2.71, 10.35], [5.26, 9.81, 10.63], [2.71, 10.65, 0.83], [8.73, 2.52, 9.58], [6.94, 4.96, 2.96], [1.44, 5.21, 10.85], [10.64, 4.34, 1.18], [9.19, 2.86, 3.84], [2.37, 10.79, 8.31], [4.93, 9.45, 7.77], [2.05, 6.26, 8.64], [8.19, 9.44, 10.63], [11.15, 0.13, 0.56], [6.71, 8.05, 5.76], [0.29, 8.5, 7.9], [3.25, 0.55, 4.07], [10.38, 4.33, 8.25], [3.97, 1.51, 6.72], [2.74, 9.5, 5.69], [8.29, 5.22, 6.53], [9.66, 8.22, 6.0]], "Y": [[6.95, 9.48, 8.79], [3.39, 6.2, 4.97], [1.23, 10.49, 10.26], [2.06, 0.47, 6.21], [6.26, 6.46, 7.32], [4.5, 0.58, 0.57], [3.12, 9.85, 2.93], [0.42, 8.6, 4.99], [2.74, 2.82, 3.81], [9.87, 6.65, 7.47], [5.96, 6.96, 3.06], [8.6, 4.17, 1.68], [4.43, 0.3, 8.41], [9.09, 0.34, 10.8], [0.17, 2.2, 1.38], [6.85, 9.59, 1.22], [7.36, 3.87, 4.82], [1.48, 4.49, 7.16], [2.57, 8.37, 7.69]]}}, "density": {"method": "The volume that VASP's r²SCAN+rVV10 gave after the learned potential's quench.", "known_error": "It was 4% from the measured density (root mean square) in 45 oxide glasses and dense films.", "g_per_cm3": 7.31}, "thermal_conductivity": {"method": "Calculated by the harmonic theory of Allen and Feldman, in r²SCAN+rVV10 without spin, by our plane-wave PAW DFT code. That relaxed the cell's atoms again at its volume, to 0.003 eV/Å, and found its force constants by perturbation theory, at 500 eV and Γ. They were interpolated to 4×4×4 wavevectors, with the long-ranged forces of the Born charges. A mode's diffusivity sums its couplings to the others by the heat flux, and we gave that sum's delta function a Gaussian's standard deviation of 1 meV, which is four spacings of the lower half of the modes. The modes have Bose–Einstein statistics, and the structure is frozen at every temperature. Anharmonicity, the long free paths of sound waves, any electrons' heat and a film's interfaces are left out.", "known_error": "It usually reads low, and it failed its check on films. For about 55 bulk oxide glasses at room temperature, it gave a median 0.8 of the measured value, and 0.65 to 1.1 for eight in ten. About a quarter of those were measured as diffusivities, which we multiplied by our own heat capacities. For 19 oxide and nitride films the median was 0.8 too, but that range was 0.5 to 1.6, and it predicted the changes between one laboratory's films no better than assuming none. In–Zn and In–Ga–Zn oxides read 0.45 to 0.75, and no oxide of Hf or Zr could be checked. Other temperatures are nearly unchecked, and the cold values can be much lower still, as Si₃N₄'s was at 100 K.", "at_300_k_w_per_m_k": 0.779, "along_x_y_and_z_at_300_k_w_per_m_k": [0.782, 0.747, 0.808], "by_temperature_w_per_m_k": {"100 K": 0.409, "150 K": 0.553, "200 K": 0.657, "250 K": 0.729, "300 K": 0.779, "400 K": 0.84, "500 K": 0.873, "600 K": 0.892}}, "dielectric_response": {"method": "Perturbation theory in r²SCAN+rVV10 by our DFT code, on a shifted 2×2×2 mesh, with the ions' part from the harmonic modes at Γ. One soft mode can dominate that part in a cell.", "known_error": "These weren't themselves checked against measurements. In 356 oxide cells both constants were a median 2% above those of a method in VASP, whose static constant erred by about 25% against measured oxides. That one was 1.6 to 1.8 times too high for five of nine films with much La or Zr, and only 0.4 to 0.6 of the four highest measured constants, those of Nb₂O₅, SrTa₂O₆, LaLuO₃ and a bismuth borate.", "electronic_dielectric_constant": 4.61, "static_dielectric_constant": 20.0, "mean_born_charges_e": {"Hf": 4.56, "N": -3.02, "O": -2.54, "Y": 3.81}}, "notes_on_the_results": {"remarks": ["1 of the 6 melts showed Bragg peaks at first, and ended amorphous only when cooled again, faster."]}, "run_times": ["r²SCAN+rVV10 relaxation, perturbation theory with a field and Allen–Feldman sums in our DFT code (101 atoms): 786 s on 16 vCPUs (AMD EPYC)."]}